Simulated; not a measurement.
{"formula": "SrTiO3", "space_group": "Pm-3m", "property": "the elastic constants, and the bulk, shear and Young's moduli", "method": {"name": "small strains, starting from the crystal as relaxed in r²SCAN+rVV10", "program": "our DFT code", "run_in": "r²SCAN+rVV10", "as_run": ["Our DFT code strained the relaxed crystal, in r²SCAN+rVV10."], "in_general": "The cell is strained slightly along each independent direction, its atoms are relaxed, and the elastic constants are read from the stresses, in the ground state's own method and magnetic order. The moduli are Hill's means for a dense polycrystal at 0 K. They say how a perfect crystal gives at first, and nothing of when it yields or breaks. Our DFT code, VASP or ABINIT gives the forces and stresses, and our own scripts fit the constants to them. Outside our DFT code they also relax the atoms, and they correct VASP's stress for its cutoff."}, "notes": ["Our DFT code strained the relaxed crystal, in r²SCAN+rVV10."], "structure": {"cell": {"a": 3.897}, "sites": [["Sr", "1a", 0, 0, 0], ["Ti", "1b", 0.5, 0.5, 0.5], ["O", "3c", 0, 0.5, 0.5]], "relaxed_in": "r²SCAN+rVV10", "starting_structure": "a measured one from the Crystallography Open Database"}, "values": {"bulk_modulus_in_GPa": 194, "shear_modulus_in_GPa": 125, "Young's_modulus_in_GPa": 309}, "notes_on_the_results": {"notes": ["Elastic constants in GPa (atoms relaxed under strains of about 1%): C₁₁ = 364, C₁₂ = 109, C₄₄ = 124.", "A polycrystal, by Hill's mean: bulk modulus 194 GPa, shear modulus 125 GPa, Young's modulus 309 GPa, Poisson's ratio 0.23."]}, "run_times": {"this_calculation": ["Our DFT code, r²SCAN+rVV10 relaxation in a fixed cell for the elastic constants, 2 runs (5 atoms, 500 k-points, 1 step): 10 to 21 s each on 4 vCPUs (Intel Xeon)."]}}